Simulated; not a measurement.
{"formula": "YPt4In", "space_group": "F-43m", "property": "relaxed structure and formation energy", "method": {"name": "r²SCAN", "program": "our DFT code", "known_error": "On alloys and other crystals with few anions or none in our tests, it missed measured formation enthalpies by 0.05 eV per atom and volumes by 1.5% on average. Its competing phases and elements may have used any of our builds. Put on one zero, their energies agreed within 0.13 meV per atom in nine of ten, but about one magnetic run in fifty ended in another state."}, "notes": ["A learned potential took the relaxation's first steps, and DFT finished it. No distortion of lower symmetry was looked for, except any that an order of spins or orbitals brings, so the crystal may be unstable against one.", "The values with spin–orbit coupling rest on a further run, with no atom moved. All the others leave it out. In our tests on six compounds, our DFT code and VASP differed by 0.01 eV per atom on average in the coupling's effect on the formation energy.", "The hull is built from a list of measured and predicted phases of these elements, in the same method. Most of those were relaxed by a learned potential and then loosely by DFT, which in a few left the potential's cell as it was.", "In our tests the cohesive energies of 22 transition metals missed by 0.4 eV per atom on average, and a compound carries its elements' errors in proportion.", "The states at the Fermi level are averaged over about 0.1 eV.", "The formation energy is relative to hcp Y (ferromagnetic in r²SCAN, unlike the real metal; the moments lower that metal by about 40 meV per Y atom), fcc Pt and tetragonal In.", "Our list of phases has no other structure of this formula, so none was compared."], "values": {"formation_energy_eV_per_atom": -0.871, "energy_above_hull_meV_per_atom": 42, "cohesive_energy_eV_per_atom": 5.74, "band_gap_eV": 0.0, "states_at_fermi_level_per_eV_per_atom": 0.59, "unenhanced_sommerfeld_coefficient_mJ_per_K2_per_mol_of_atoms": 1.38, "density_g_per_cm3": 14.96, "volume_Å3_per_atom": 18.21, "magnetic_order": "none", "formation_energy_with_spin_orbit_eV_per_atom": -0.845, "band_gap_with_spin_orbit_eV": 0.0, "states_at_fermi_level_with_spin_orbit_per_eV_per_atom": 0.49, "dimensions_of_bonding": 3, "is_polar": false, "nearest_neighbours_Å": {"Pt–Pt": 2.67, "Pt–In": 3.14, "Y–Pt": 3.15}, "neighbours": {"Y": "12 Pt at 3.15 Å and 4 In at 3.29 Å", "Pt": "6 Pt (3 at 2.67 and 3 at 2.69 Å), 3 In at 3.14 Å and 3 Y at 3.15 Å [icosahedron]", "In": "12 Pt at 3.14 Å and 4 Y at 3.29 Å"}, "lowest_mixture_of_other_formulas": [{"formula": "YPt3", "space_group": "Pm-3m", "share_of_atoms": 0.667, "formation_energy_eV_per_atom": -1.057, "structure_is_from": "the Materials Project"}, {"formula": "PtIn", "space_group": "P6_3/mmc", "share_of_atoms": 0.333, "formation_energy_eV_per_atom": -0.626, "structure_is_from": "OQMD"}], "energy_above_that_mixture_meV_per_atom": 42}, "structure": {"cell": {"a": 7.588}, "sites": [["Y", "4a", 0, 0, 0], ["Pt", "16e", 0.6246, 0.6246, 0.6246], ["In", "4c", 0.25, 0.25, 0.25]], "relaxed_in": "r²SCAN", "before_relaxation": {"source": "a calculated one from the Alexandria database", "space_group": "F-43m", "cell": {"a": 7.648}, "sites": [["Y", "4a", 0, 0, 0], ["Pt", "16e", 0.6246, 0.6246, 0.6246], ["In", "4c", 0.25, 0.25, 0.25]]}}, "notes_on_the_results": {"notes": ["The relaxed crystal is itself among the listed phases, one built by analogy.", "No lower state came from starting with parallel spins."]}, "run_times": {"relaxation_and_ground_state": ["The learned potential PET-MAD, first guess at the structure, which DFT may not use (6 atoms): 10 s on 4 vCPUs (AMD EPYC).", "Our DFT code, r²SCAN single point, 5 runs (6 atoms): from 5 s (7×7×7 k-mesh, light settings) to 9 s (7×7×7 k-mesh, spin-polarised, light settings) on 4 vCPUs, summing to 34 s.", "Our DFT code, r²SCAN relaxation (6 atoms, 7×7×7 k-mesh, 4 steps): 7 s on 4 vCPUs (Intel Xeon).", "Our DFT code, r²SCAN single point with band energies (6 atoms, 432 k-points, bands at 72 k-points): 10 s on 4 vCPUs (AMD EPYC).", "Our DFT code, r²SCAN single point with density of states (6 atoms, 6×6×6 k-mesh, 12×12×12 k-mesh for the density of states): 10 s on 4 vCPUs (AMD EPYC).", "Our DFT code, r²SCAN+SOC single point with density of states (6 atoms, 6×6×6 k-mesh, 12×12×12 k-mesh for the density of states): 13 s on 16 vCPUs (AMD EPYC).", "Together these used 8.2 vCPU-minutes."]}}